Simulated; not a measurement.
{"material": "amorphous In₆₁Ge₂₅Zr₁₄ oxide", "nominal_atomic_percent": {"Ge": 9.28, "In": 22.63, "O": 62.89, "Zr": 5.19}, "how_its_cells_were_made": "The learned potential PET-MAD-S 1.6 cooled 6 melts of about 97 atoms (starting temperature 3500 to 4100 K) at 77 to 89 K/ps, with its pressure corrected to DFT's, to 45% of their starting temperature, and then to 300 K in a few ps. VASP, in r²SCAN+rVV10 without spin, then relaxed each glass's atoms and volume at 0 K. Springs kept the hot anions from pairing. So fast a quench leaves more disorder than a real glass has, and the composition may really crystallise or unmix.", "cell": "Number 1 of 6. One cell's values scatter about the glass's.", "atoms_in_the_cell": {"Ge": 9, "In": 22, "O": 61, "Zr": 5}, "structure": {"method": "A learned potential's quench, last relaxed in r²SCAN+rVV10 by our DFT code.", "cubic_cell_side_angstrom": 10.721, "positions_angstrom": {"Ge": [[5.27, 3.83, 6.93], [10.68, 3.39, 0.53], [0.82, 2.35, 5.11], [3.74, 0.0, 8.49], [3.13, 6.69, 9.51], [8.71, 1.54, 7.95], [0.26, 6.96, 8.47], [3.14, 9.87, 4.05], [9.58, 7.78, 2.46]], "In": [[6.04, 0.31, 5.77], [8.22, 1.83, 1.67], [2.94, 4.36, 1.39], [8.54, 8.98, 6.99], [1.89, 8.82, 1.42], [0.67, 7.99, 4.78], [3.98, 6.37, 3.92], [3.59, 8.1, 6.81], [0.95, 10.57, 7.41], [6.55, 6.76, 8.97], [4.96, 8.14, 1.3], [6.15, 3.26, 9.94], [3.77, 3.01, 4.27], [6.98, 3.3, 4.2], [9.82, 4.85, 3.5], [6.63, 5.51, 1.98], [9.22, 5.92, 0.02], [2.73, 3.12, 9.14], [6.88, 7.21, 4.8], [9.47, 0.25, 4.68], [7.16, 9.81, 2.91], [1.79, 5.08, 6.39]], "O": [[2.05, 6.87, 8.08], [4.53, 6.9, 8.41], [1.38, 3.83, 7.84], [2.4, 9.4, 5.59], [0.41, 4.51, 1.83], [2.6, 9.37, 8.3], [2.49, 1.19, 8.22], [6.71, 5.2, 10.59], [10.18, 1.8, 1.14], [3.47, 8.44, 2.97], [7.26, 1.54, 8.97], [3.0, 0.01, 1.29], [0.66, 7.64, 2.61], [2.78, 2.25, 2.45], [8.09, 3.75, 2.48], [2.9, 4.72, 3.41], [0.44, 6.29, 10.05], [9.28, 3.86, 10.39], [3.99, 4.51, 5.96], [8.25, 10.59, 0.64], [10.51, 6.18, 6.96], [10.32, 9.42, 5.91], [8.13, 0.55, 6.55], [7.64, 7.12, 6.71], [9.24, 9.45, 3.04], [6.45, 1.74, 0.63], [2.47, 1.92, 5.36], [7.22, 9.4, 5.06], [6.1, 5.34, 4.03], [8.75, 6.16, 2.03], [10.5, 8.66, 8.48], [4.95, 10.16, 7.3], [6.66, 7.76, 2.71], [7.95, 9.53, 8.89], [4.66, 0.39, 9.9], [4.73, 3.06, 8.38], [0.04, 1.68, 3.64], [4.58, 6.09, 1.78], [7.76, 1.09, 3.66], [4.89, 7.61, 5.31], [8.46, 4.5, 5.15], [3.15, 7.9, 0.05], [9.45, 8.08, 0.65], [10.03, 0.62, 8.73], [6.58, 4.81, 7.56], [5.36, 2.63, 3.01], [8.6, 6.35, 8.84], [8.99, 3.21, 7.6], [2.25, 6.77, 5.33], [3.05, 5.1, 10.14], [5.85, 2.5, 5.83], [4.21, 2.97, 0.27], [6.13, 8.36, 10.29], [10.66, 1.32, 6.23], [0.5, 4.07, 4.97], [5.68, 10.18, 1.5], [0.6, 10.2, 0.56], [1.54, 10.25, 3.34], [9.55, 7.0, 4.21], [4.56, 0.16, 4.13], [1.56, 2.79, 0.15]], "Zr": [[4.53, 1.34, 1.51], [1.28, 1.05, 1.91], [6.6, 10.45, 10.13], [9.7, 9.74, 10.22], [8.68, 5.07, 7.06]]}}, "density": {"method": "The volume that VASP's r²SCAN+rVV10 gave after the learned potential's quench.", "known_error": "It was 4% from the measured density (root mean square) in 45 oxide glasses and dense films.", "g_per_cm3": 6.21}, "thermal_conductivity": {"method": "Calculated by the harmonic theory of Allen and Feldman, in r²SCAN+rVV10 without spin, by our plane-wave PAW DFT code. That relaxed the cell's atoms again at its volume, to 0.003 eV/Å, and found its force constants by perturbation theory, at 500 eV and Γ. They were interpolated to 4×4×4 wavevectors, with the long-ranged forces of the Born charges. A mode's diffusivity sums its couplings to the others by the heat flux, and we gave that sum's delta function a Gaussian's standard deviation of 1.1 meV, which is four spacings of the lower half of the modes. The modes have Bose–Einstein statistics, and the structure is frozen at every temperature. Anharmonicity, the long free paths of sound waves, any electrons' heat and a film's interfaces are left out.", "known_error": "It usually reads low, and it failed its check on films. For about 55 bulk oxide glasses at room temperature, it gave a median 0.8 of the measured value, and 0.65 to 1.1 for eight in ten. About a quarter of those were measured as diffusivities, which we multiplied by our own heat capacities. For 19 oxide and nitride films the median was 0.8 too, but that range was 0.5 to 1.6, and it predicted the changes between one laboratory's films no better than assuming none. In–Zn and In–Ga–Zn oxides read 0.45 to 0.75, and no oxide of Hf or Zr could be checked. Other temperatures are nearly unchecked, and the cold values can be much lower still, as Si₃N₄'s was at 100 K.", "cautions": ["Some of these results are doubtful; see the notes after them."], "at_300_k_w_per_m_k": 0.789, "along_x_y_and_z_at_300_k_w_per_m_k": [0.845, 0.746, 0.776], "by_temperature_w_per_m_k": {"100 K": 0.439, "150 K": 0.58, "200 K": 0.676, "250 K": 0.743, "300 K": 0.789, "400 K": 0.846, "500 K": 0.877, "600 K": 0.895}, "notes_on_the_results": {"cautions": ["In this cell, some interpolated modes away from Γ are imaginary, and are left out."]}}, "dielectric_response": {"method": "Perturbation theory in r²SCAN+rVV10 by our DFT code, on a shifted 2×2×2 mesh, with the ions' part from the harmonic modes at Γ. One soft mode can dominate that part in a cell.", "known_error": "These weren't themselves checked against measurements. In 356 oxide cells both constants were a median 2% above those of a method in VASP, whose static constant erred by about 25% against measured oxides. That one was 1.6 to 1.8 times too high for five of nine films with much La or Zr, and only 0.4 to 0.6 of the four highest measured constants, those of Nb₂O₅, SrTa₂O₆, LaLuO₃ and a bismuth borate.", "electronic_dielectric_constant": 4.22, "static_dielectric_constant": 16.6, "mean_born_charges_e": {"Ge": 3.46, "In": 3.37, "O": -2.14, "Zr": 5.08}}, "run_times": ["r²SCAN+rVV10 relaxation, perturbation theory with a field and Allen–Feldman sums in our DFT code (97 atoms): 617 s on 16 vCPUs (AMD EPYC)."]}